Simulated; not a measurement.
{"material": "amorphous Ge₁₄Te₇₃Se₁₃", "family": "infrared chalcogenide glasses", "design": {"base": "Te", "second": "Ge", "second_percent": 14, "third": "Se", "third_percent": 13, "fourth": null, "fourth_percent": 0}, "nominal_atomic_percent": {"Ge": 14.0, "Se": 13.0, "Te": 73.0}, "method": "One cell of this glass, which learned potentials quenched from the melt and DFT then relaxed. One cell's values scatter about the glass's. The melts were cooled under a load, which was chosen to bring six trial glasses near their measured densities. So fast a quench leaves more disorder than a real glass has, and the composition may really crystallise or unmix. VASP then calculated the cells in r²SCAN+rVV10 at one k-point, without spin. A cell counts as relaxed if no force is over 0.15 eV/Å. A learned potential proposes how the ions follow a strain or a field, and directions in which it slides are pinned. That can leave one cell's modulus a fifth too high. The moduli are Voigt's averages, an upper bound. Neighbours are counted within 0.4 Å of the sum of their covalent radii but not across four-membered rings, and their means are over the atoms. The mean bond length averages each kind of bond's median. The formation energy is from the elements' crystals and molecules, whose runs had their own cutoff and k-meshes, with no correction. The electrons' responses are plain r²SCAN's. The spectrum is of independent electrons on a finer mesh, with the empty bands raised by HSE06's shift. Tauc's line is fitted where α is 100,000 to 400,000 per cm. The index is at 1550 nm, from that spectrum alone. The index leaves out the defects' absorption, below the Tauc gap or under 0.25 eV in r²SCAN. A nearly gapless cell's index can be a fifth from the others'.", "check_against_measurements": {"summary": "Against measurements on chalcogenide films and glasses, this method's mean error, and its root-mean-square error in a change, were: density 3% low and 4% (32 cases, and 1 with no value); Young's modulus 14% low and 20% (32 cases); index 7% high and 11% (18 cases); dielectric constant κ 4% high and 24% (8 cases, and 2 with no value); Tauc gap 22% low and 29% (27 cases). Over amorphous materials of all sorts, they were 1% high and 2% for 50 bond lengths, and 1% high and 13% for 53 coordination numbers. Between like materials the Tauc gap did no better than predicting no change. There were too few cases to judge dielectric constant κ. No formation energy or thermal conductivity was compared.", "properties": {"density": {"bar": "met", "least_change_taken_as_resolved": "10%"}, "Young's modulus": {"bar": "missed, with an error in a change of 20%, against a bar of 13% and 44% for predicting no change", "least_change_taken_as_resolved": "22%"}, "refractive index": {"bar": "missed, with an error in a change of 11%, against a bar of 3.5% and 22% for predicting no change", "least_change_taken_as_resolved": "13%"}, "mean bond length": {"bar": "missed, with an error in a change of 2.7% among films, against a bar of 2% and 22% for predicting no change", "least_change_taken_as_resolved": "4%"}, "mean coordination number": {"bar": "missed, with an error in a change of 13% (15% among films), against a bar of 10% and 69% for predicting no change", "least_change_taken_as_resolved": "17%"}}, "failed": {"Tauc gap, between like materials": "an error in a change of 29%, against a bar of 9% and 24% for predicting no change"}}, "atoms_in_the_cell": {"Ge": 14, "Se": 13, "Te": 73}, "density_g_per_cm3": 5.399, "youngs_modulus_gpa": 19.045, "mean_coordination": 2.4, "mean_bond_length_angstrom": 2.682, "formation_energy_ev_per_atom": 0.055, "refractive_index": 4.06, "tauc_gap_ev": 0.809, "bulk_modulus_gpa": 15.35, "shear_modulus_gpa": 7.364, "hse06_gap_between_levels_at_gamma_ev": 0.303, "failures": ["It gave no response to a field. Its gap in r²SCAN is under 0.25 eV, which is too narrow for a finite field."], "structure_from_the_learned_potential": {"cubic_cell_side_angstrom": 15.107, "positions_angstrom": {"Ge": [[6.698, 13.807, 5.201], [10.476, 14.156, 4.21], [4.508, 13.992, 11.285], [11.419, 4.259, 7.229], [5.396, 0.035, 7.7], [14.652, 8.74, 10.244], [13.046, 2.88, 1.166], [2.709, 10.679, 10.604], [14.679, 3.992, 8.799], [13.206, 14.052, 12.267], [14.844, 12.602, 5.09], [2.285, 12.526, 2.808], [11.179, 9.363, 13.404], [8.634, 15.101, 10.837]], "Se": [[1.884, 8.535, 13.378], [1.918, 11.607, 4.957], [14.005, 0.227, 9.125], [0.324, 10.956, 10.563], [6.204, 2.0, 8.746], [15.045, 14.915, 4.872], [8.207, 14.751, 3.627], [7.298, 13.698, 7.508], [3.505, 2.62, 10.614], [1.887, 5.608, 2.405], [4.824, 0.218, 5.375], [13.552, 5.295, 7.146], [1.567, 11.002, 1.105]], "Te": [[10.89, 2.893, 5.0], [11.966, 7.874, 4.544], [13.726, 9.592, 6.955], [10.341, 13.559, 9.226], [1.524, 5.484, 9.864], [2.167, 3.782, 5.895], [5.929, 11.597, 14.933], [7.996, 9.961, 5.502], [3.194, 3.824, 14.809], [8.304, 10.217, 8.248], [8.582, 9.017, 1.709], [14.015, 12.287, 7.492], [11.274, 9.299, 0.883], [0.359, 14.742, 11.166], [11.655, 1.023, 12.562], [13.673, 10.278, 13.748], [6.842, 2.286, 12.98], [3.976, 1.109, 12.626], [10.613, 1.952, 1.347], [5.469, 1.873, 1.682], [8.021, 7.611, 14.129], [14.781, 1.613, 14.684], [3.567, 4.677, 8.161], [3.372, 8.254, 11.307], [5.735, 11.364, 4.749], [3.977, 11.132, 8.361], [12.152, 8.606, 9.552], [6.959, 9.814, 12.751], [9.361, 3.86, 13.083], [5.144, 6.469, 4.506], [8.173, 5.878, 11.601], [11.304, 0.369, 6.31], [2.602, 8.943, 2.258], [7.586, 4.883, 6.772], [7.383, 3.454, 3.057], [4.956, 3.68, 4.868], [3.305, 14.822, 0.343], [0.379, 1.754, 7.689], [0.998, 14.785, 2.464], [9.513, 10.912, 12.064], [8.31, 11.73, 1.109], [3.106, 12.264, 12.642], [11.546, 7.171, 12.007], [14.755, 7.435, 12.575], [10.973, 2.691, 9.264], [5.602, 4.455, 11.064], [12.784, 5.184, 15.06], [0.509, 3.99, 13.607], [13.311, 11.714, 3.134], [6.993, 7.924, 8.94], [0.791, 6.525, 4.524], [13.607, 12.971, 14.582], [6.183, 5.975, 1.998], [9.664, 14.371, 13.213], [4.528, 5.755, 13.483], [0.747, 7.812, 8.122], [11.694, 14.548, 1.919], [13.061, 3.805, 10.809], [4.359, 8.367, 8.071], [4.746, 13.233, 2.146], [7.418, 0.595, 0.053], [9.864, 6.324, 7.508], [14.162, 8.01, 2.933], [10.093, 5.301, 0.855], [8.288, 2.223, 7.181], [1.535, 3.046, 2.783], [13.993, 3.102, 3.591], [12.101, 12.157, 10.785], [10.902, 11.567, 4.498], [3.271, 14.259, 8.958], [6.859, 13.017, 10.87], [4.645, 8.169, 0.568], [10.185, 5.87, 3.654]]}}, "structure_relaxed_by_dft": {"cubic_cell_side_angstrom": 15.174, "positions_angstrom": {"Ge": [[6.749, 13.873, 5.269], [10.539, 14.268, 4.188], [4.425, 13.999, 11.346], [11.505, 4.267, 7.299], [5.364, 0.061, 7.74], [14.706, 8.741, 10.29], [13.077, 2.961, 1.323], [2.74, 10.689, 10.549], [14.742, 4.053, 8.92], [13.239, 14.086, 12.312], [14.907, 12.659, 5.092], [2.295, 12.56, 2.865], [11.329, 9.305, 13.555], [8.618, 15.125, 11.019]], "Se": [[2.026, 8.631, 13.318], [1.947, 11.725, 5.066], [14.047, 0.264, 9.144], [0.338, 10.962, 10.511], [6.246, 1.997, 8.814], [15.111, 14.974, 4.847], [8.241, 14.788, 3.656], [7.253, 13.765, 7.607], [3.444, 2.535, 10.663], [1.926, 5.613, 2.321], [4.835, 0.171, 5.399], [13.584, 5.433, 7.328], [1.692, 10.821, 1.328]], "Te": [[11.014, 2.886, 5.073], [12.045, 7.816, 4.741], [13.741, 9.615, 7.009], [10.299, 13.594, 9.314], [1.549, 5.542, 9.96], [2.109, 3.993, 5.954], [5.919, 11.709, 14.838], [8.239, 10.262, 5.664], [3.18, 3.685, 14.968], [8.323, 10.376, 8.41], [8.367, 9.027, 1.557], [14.03, 12.327, 7.481], [11.156, 9.302, 0.971], [0.313, 14.837, 11.215], [11.627, 0.955, 12.625], [13.811, 10.291, 13.728], [6.999, 2.356, 13.092], [3.994, 1.046, 12.697], [10.578, 2.182, 1.378], [5.424, 1.831, 1.533], [7.923, 7.621, 14.006], [14.73, 1.562, 14.933], [3.587, 4.772, 8.195], [3.504, 8.299, 11.208], [5.879, 11.418, 4.79], [4.078, 11.209, 8.343], [12.146, 8.522, 9.76], [7.034, 9.963, 12.664], [9.367, 4.005, 13.109], [5.253, 6.555, 4.377], [8.053, 5.97, 11.536], [11.358, 0.336, 6.359], [3.096, 9.089, 2.627], [7.59, 4.91, 6.586], [7.252, 3.327, 3.022], [4.933, 3.77, 4.787], [3.262, 14.73, 0.227], [0.329, 1.846, 7.738], [0.928, 14.797, 2.433], [9.729, 10.902, 12.115], [8.3, 11.774, 0.969], [3.061, 12.214, 12.67], [11.74, 7.062, 12.135], [14.997, 7.411, 12.594], [10.987, 2.716, 9.323], [5.406, 4.407, 11.094], [12.995, 5.259, 0.065], [0.491, 3.817, 13.744], [13.442, 11.775, 3.079], [7.089, 7.95, 8.924], [0.914, 6.65, 4.43], [13.438, 12.899, 14.62], [6.218, 5.986, 1.835], [9.678, 14.3, 13.359], [4.307, 5.611, 13.387], [0.687, 7.918, 8.091], [11.607, 14.776, 1.841], [13.109, 3.719, 10.915], [4.474, 8.465, 8.006], [4.735, 13.292, 2.131], [7.547, 0.539, 15.135], [9.866, 6.299, 7.474], [14.116, 8.015, 2.99], [10.315, 5.479, 1.003], [8.281, 2.263, 7.186], [1.546, 3.087, 2.818], [14.092, 3.165, 3.738], [12.178, 12.212, 10.746], [11.037, 11.685, 4.408], [3.237, 14.333, 8.994], [6.794, 13.072, 10.923], [5.128, 8.557, 0.799], [10.187, 5.878, 3.775]]}}, "run_times": ["melt and quench on a learned NEP in LAMMPS, and an anneal on PET-MAD-S 1.6, 6 runs (100 atoms): 1,071 to 1,111 s each on 4 vCPUs (AMD EPYC).", "r²SCAN+rVV10 relaxation in VASP, 6 runs (100 atoms): 814 to 2,144 s each on 16 vCPUs (AMD EPYC, Intel Xeon).", "a step, with no result, 4 runs: 79 to 95 s each on 16 vCPUs (AMD EPYC, Intel Xeon).", "r²SCAN+rVV10 elastic constants in VASP, 6 runs (100 atoms): 1,236 to 1,979 s each on 16 vCPUs (AMD EPYC, Intel Xeon).", "HSE06 levels in VASP, 4 runs (100 atoms): 232 to 269 s each on 16 vCPUs (AMD EPYC, Intel Xeon).", "r²SCAN optical spectrum in VASP, 4 runs (100 atoms): 543 to 850 s each on 16 vCPUs (AMD EPYC, Intel Xeon)."]}